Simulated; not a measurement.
{"formula": "Sc2UO6", "space_group": "P4_2/mnm", "property": "spin–orbit splittings at the band edges", "method": {"name": "r²SCAN with spin–orbit coupling", "program": "dft", "known_error": "In our tests on 11 semiconductors with no atom heavier than tellurium, r²SCAN's split-off energies were typically 5% under the measured ones (in Carrier and Wei, arXiv:cond-mat/0403409), while its gaps are usually too narrow, and its spin splittings have had only one test against measurement (Sakano et al., arXiv:1205.3005)."}, "notes": ["The bands, and so the gap, were made self-consistent with spin–orbit coupling, with no atom moved.", "The crystal has an inversion, which with time reversal keeps every level twofold, so no band's spins are split.", "Coordinates of k are in the reciprocal axes of the conventional cell.", "The remaining notes are on the crystal's structure and ground state.", "Where empty 5f levels set the gap, that in r²SCAN can be far narrower than a hybrid functional's, and we haven't tested it against measurement.", "With spin–orbit coupling a gap in r²SCAN is usually too narrow, so it needn't be nearer the real one than the gap without."], "structure": {"cell": {"a": 4.857, "c": 9.815}, "sites": [["Sc", "4e", 0, 0, 0.3348], ["U", "2a", 0, 0, 0], ["O", "4f", 0.3048, 0.3048, 0], ["O", "8j", 0.3092, 0.3092, 0.3356]], "relaxed_in": "r²SCAN", "starting_structure": "a calculated one from the Alexandria database"}, "values": {"r²SCAN_gap_without_the_coupling_eV": 2.19, "r²SCAN_gap_with_the_coupling_eV": 2.0, "valence_top_at": "near k = (0.17, 0.17, 0)", "conduction_bottom_at": "near k = (0.42, 0.42, 0.5)", "valence_spin_splitting_meV": 0, "valence_spin_splitting_coefficient_α_eV_Å": 0, "conduction_spin_splitting_meV": 0, "conduction_spin_splitting_coefficient_α_eV_Å": 0}, "ground_state": {"method": "r²SCAN", "program": "dft", "energy_above_hull_meV_per_atom": 0, "magnetic_order": "none"}, "notes_on_the_results": {"notes": ["Without the coupling, neither edge is a threefold level that lies clear of the other bands, so no split-off energy is given."]}, "run_times": {"this_property": ["r²SCAN+SOC single point with band energies (18 atoms, 75 k-points, with a search for the band edges over many further k-points): 14 s on 16 vCPUs (AMD EPYC)."]}}